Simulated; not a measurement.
{"subject": "A step of wet etching: the Si–N bond of Si(NH₂)₂(OH)–NHSiH₃, attacked in water by H₂O₂, keeping its O–O bond, with 3 further water molecules", "context": "The cluster is a free molecule that stands for one site of silicon nitride, with no lattice to hold it. The etchant is met in peroxide baths. Clusters and etchants are crossed systematically, so this needn't be a workable etch, and one step's rate isn't a film's etch rate.", "cluster_smiles": "N[Si:1](N)(O)[NH:2][SiH3]", "etchant_smiles": "[OH:3]O", "numbered_atoms": "1 is the centre, 2 leaves it, and 3 or an atom like it attacks. Protons on N, O, S and halogens are free to move, so the names are of the starting forms.", "total_charge": 0, "method": {"search": "A learned potential (OrbMol-v2), with a correction for the solvent that we fitted to DFT, searched at random for the complexes, intermediates and saddles, with protons passing directly or by way of the other molecules. It kept only paths on which the named etchant breaks the named bond, though a water may bind the centre too, and which leave the cluster's other bonds whole. So an attack by another of the molecules, on another bond or on a capping group may be faster. Most of that search ran on a quicker network that we taught to copy the potential, which then refined the lowest. All structures are closed shells, so no path by way of radicals, or of the solid's own electrons and holes, was searched.", "structures_and_vibrations": "B3LYP-D4 in PySCF, in a C-PCM continuum of water with SMD's radii (but at least 2 Å for metals), then converged the lowest candidates, followed each saddle downhill to both its ends by relaxations in short steps, and gave the vibrations, by differences of its forces. Its basis is def2-SVP on H to F, and def2-TZVP on heavier atoms without the main groups' f functions, with diffuse functions on N, chalcogens and halogens. Every structure, vibration and energy here is from DFT or beyond. ", "energies": "Final energies are single points by PySCF, in the def2-TZVPD basis with density fitting, in SMD's continuum of water at 25 °C, with SMD18's radii for Br and I and at least 2 Å for each metal. Elements past Kr have def2's scalar-relativistic core potentials, and there is no other relativity, no spin–orbit coupling and no counterpoise correction. The second continuum is C-PCM, with 1.2 times the van der Waals radii (1.32 Å for H, and at least 2.4 Å for metals) and no surface tensions. The values in a vacuum are on the same structures. There most ions with two or more negative charges don't bind their last electrons, which only the basis holds in. CCSD(T) is a composite estimate of its basis limit in a vacuum, with ωB97M-V's solvation energy added: Hartree–Fock in quadruple zeta, MP2's correlation extrapolated from triple and quadruple zeta (both by PySCF), and Psi4's DLPNO-CCSD(T) less its local MP2 in triple zeta, with its normal cut-offs, but for a tight one on pairs and looser ones on triples. The bases are jun-cc-pV(n+d)Z for H, B to F and Al to Cl, cc-pwCVnZ for the d block, and aug-cc-pwCVnZ less its highest diffuse shell for the heavier p block, with core potentials from Cu on. The d block's outer cores and the heavier p block's d shells are correlated, and other cores are frozen. On 14 small reactions of ours, the local approximation was 0.014 eV (0.6% of their mean size) from canonical CCSD(T) on average, and at most 0.04 eV (3%), and bound every complex a little too weakly.", "charges_and_bond_orders": "Charges, Wiberg's bond orders (both in intrinsic atomic orbitals) and frontier levels are ωB97M-V's in SMD. Atoms are numbered by their lines in that point's own structure, and angles are in degrees.", "free_energies": "A free energy adds to each method's energy the zero-point and thermal terms of a rigid rotor and harmonic oscillator, with Grimme's free-rotor entropy for soft modes, at 1 mol/L. Each state is the lowest arrangement that was found for it, with no symmetry number or entropy of conformers, so values are for one bond. Changes of conformer and of hydrogen bonds, the moves of protons away from an intermediate's centre or within the reactants' and products' complexes, and a metal's uptake of water are all taken to be fast.", "barriers_and_rates": "The barrier is the largest rise in free energy along the path, from the separate reactants, their complex, or any intermediate that is reached before that rise's top. B3LYP-D4, with estimated thermal terms, judges which minima off the path are so reached. But where such a minimum seemed deep enough to raise the barrier, and its way in lay within about 30 kJ/mol of that top, ωB97M-V at 25 °C settles it for all methods. Every method's barrier is along the path that is lowest by ωB97M-V, which needn't be its own lowest. Rates are Eyring's, with no tunnelling or recrossing. The continuum is that of pure water at 25 °C at every temperature, which is a rough stand-in for a hot or concentrated bath, and its own entropy is counted in the energy. Bringing molecules together costs a gas's entropy here, so a barrier from the separate reactants probably grows too fast with temperature, by roughly 15 kJ/mol in 100 K, and these rates give no reliable activation energy."}, "known_errors": "These calculations missed their check against measurements, in every method. On 31 measured rates of molecules in water, ωB97M-V's barriers are 13 kJ/mol (17%) off on average, which is over a hundredfold in rate. It orders 49 of 53 clearly different pairs of molecules' rates rightly, but its differences are about as far off as the measured ones are large. Against 19 etch rates of Si, Ge and their compounds, each taken as one site's barrier, it's 27 kJ/mol (30%) off, and orders only 16 of 21 clear pairs rightly, so it doesn't predict selectivities. Its 22 activation energies are 30 kJ/mol (51%) too low on average. No molecule tested an oxidation, fluoride's attack on Si, or any bond of Si or Ge but Si–O, and nothing tested HfO₂, ZrO₂, a low-k film or any III–V compound but AlN. For Si–N bonds, ωB97M-V's barriers are 38 kJ/mol (40%) too low on average against six etch rates of silicon nitride, and they wrongly make it faster than silica in dilute HF. In our own tests, three new searches in place of the one, with an earlier and less thorough way of following them up, moved 102 barriers by 4 kJ/mol (6%) on average, 13 of them by over 10, and by at most 26. Converging and vibrating the structures again in a triple-zeta basis on every atom moved 21 smaller cases' barriers by 1.2 kJ/mol (1.4%) on average, and by at most 4. The forces leave out the grid's response. Adding it, on a finer grid, moved 34 structures' free energies by 0.3 kJ/mol on average (0.4% of a typical barrier), and by at most 3.", "separate_reactants": {"about": "The zero of every level is the cluster alone at 1 mol/L, and the etchant together with its waters at 1 mol/L, each in the continuum.", "cluster": {"centre": "Si2", "centre's_charge": 1.8, "centre's_neighbours": [{"atoms": "Si2–N5", "group": "NH(Si), which leaves", "length_ang": 1.723, "bond_order": 0.75, "charge": -1.21, "hydrogen_bonds_accepted": 0}, {"atoms": "Si2–N1", "group": "NH₂", "length_ang": 1.705, "bond_order": 0.84, "charge": -1.05, "hydrogen_bonds_accepted": 0, "angle_from_the_leaving_atom": 107}, {"atoms": "Si2–N3", "group": "NH₂", "length_ang": 1.713, "bond_order": 0.81, "charge": -1.06, "hydrogen_bonds_accepted": 0, "angle_from_the_leaving_atom": 121}, {"atoms": "Si2–O4", "group": "OH", "length_ang": 1.667, "bond_order": 0.7, "charge": -0.92, "hydrogen_bonds_accepted": 0, "angle_from_the_leaving_atom": 100}], "highest_filled_eV": -9.376, "lowest_empty_eV": 0.776}, "etchant_with_its_waters": {"molecules": "H₂O₂ + 3 H₂O", "highest_filled_eV": -10.452}}, "mechanism": "associative: the centre takes a new group, and the bond breaks afterwards", "lowest_path_found": [{"point": "the reactants' complex", "molecules": "Si₂H₉N₃O + H₂O₂ + 3 H₂O", "free_energy_at_25_C_kJ_per_mol": {"ωB97M-V": 13.4, "PBE0-D3(BJ)": 2.7, "r²SCAN-D4": 2.0, "LC-ωPBE-D3(BJ)": 11.7, "ωB97M-V in C-PCM": 16.4}, "energy_without_thermal_terms_by_ωB97M-V_kJ_per_mol": -49.7, "centre": "Si2", "centre's_charge": 1.8, "centre's_neighbours": [{"atoms": "Si2–N5", "group": "NH(Si), which leaves", "length_ang": 1.715, "bond_order": 0.79, "charge": -1.2, "hydrogen_bonds_accepted": 0}, {"atoms": "Si2–N1", "group": "NH₂", "length_ang": 1.725, "bond_order": 0.77, "charge": -1.02, "hydrogen_bonds_accepted": 1, "angle_from_the_leaving_atom": 107}, {"atoms": "Si2–N3", "group": "NH₂", "length_ang": 1.743, "bond_order": 0.73, "charge": -1.01, "hydrogen_bonds_accepted": 1, "angle_from_the_leaving_atom": 118}, {"atoms": "Si2–O4", "group": "OH", "length_ang": 1.642, "bond_order": 0.78, "charge": -0.93, "hydrogen_bonds_accepted": 0, "angle_from_the_leaving_atom": 106}]}, {"point": "saddle 1", "what": "Between the two ends of its descents, Si2–O7 forms.", "unstable_mode_per_cm": "130i", "that_mode_mostly_changes": ["Si2–O7"], "free_energy_at_25_C_kJ_per_mol": {"ωB97M-V": 63.5, "PBE0-D3(BJ)": 59.3, "r²SCAN-D4": 52.8, "LC-ωPBE-D3(BJ)": 63.1, "ωB97M-V in C-PCM": 62.9}, "energy_without_thermal_terms_by_ωB97M-V_kJ_per_mol": 4.7, "centre": "Si2", "centre's_charge": 1.79, "centre's_neighbours": [{"atoms": "Si2–N5", "group": "NH(Si), which leaves", "length_ang": 1.732, "bond_order": 0.74, "charge": -1.2, "hydrogen_bonds_accepted": 0}, {"atoms": "Si2–N1", "group": "NH₂", "length_ang": 1.689, "bond_order": 0.88, "charge": -1.03, "hydrogen_bonds_accepted": 0, "angle_from_the_leaving_atom": 104}, {"atoms": "Si2–N3", "group": "NH₃", "length_ang": 1.852, "bond_order": 0.52, "charge": -0.8, "hydrogen_bonds_accepted": 0, "angle_from_the_leaving_atom": 101}, {"atoms": "Si2–O4", "group": "OH", "length_ang": 1.641, "bond_order": 0.77, "charge": -0.91, "hydrogen_bonds_accepted": 0, "angle_from_the_leaving_atom": 100}, {"atoms": "Si2–O7", "group": "O(O)", "length_ang": 2.447, "bond_order": 0.18, "charge": -0.59, "hydrogen_bonds_accepted": 1, "angle_from_the_leaving_atom": 174}]}, {"point": "intermediate 1", "what": "an adduct", "molecules": "Si₂H₁₁N₃O₃ + 3 H₂O", "free_energy_at_25_C_kJ_per_mol": {"ωB97M-V": -2.7, "PBE0-D3(BJ)": -5.6, "r²SCAN-D4": -15.0, "LC-ωPBE-D3(BJ)": -2.8, "ωB97M-V in C-PCM": -0.4}, "energy_without_thermal_terms_by_ωB97M-V_kJ_per_mol": -82.7, "centre": "Si2", "centre's_charge": 1.75, "centre's_neighbours": [{"atoms": "Si2–N5", "group": "NH(Si), which leaves", "length_ang": 1.733, "bond_order": 0.76, "charge": -1.18, "hydrogen_bonds_accepted": 0}, {"atoms": "Si2–N1", "group": "NH₂", "length_ang": 1.751, "bond_order": 0.74, "charge": -1.0, "hydrogen_bonds_accepted": 1, "angle_from_the_leaving_atom": 122}, {"atoms": "Si2–N3", "group": "NH₃", "length_ang": 1.993, "bond_order": 0.42, "charge": -0.77, "hydrogen_bonds_accepted": 0, "angle_from_the_leaving_atom": 91}, {"atoms": "Si2–O4", "group": "OH", "length_ang": 1.672, "bond_order": 0.72, "charge": -0.93, "hydrogen_bonds_accepted": 0, "angle_from_the_leaving_atom": 121}, {"atoms": "Si2–O8", "group": "O(O)", "length_ang": 1.826, "bond_order": 0.49, "charge": -0.53, "hydrogen_bonds_accepted": 1, "angle_from_the_leaving_atom": 88}]}, {"point": "saddle 2", "what": "Between the two ends of its descents, H17 moves from O8 to N5.", "unstable_mode_per_cm": "982i", "that_mode_mostly_changes": ["O8–H17", "N5–H17"], "free_energy_at_25_C_kJ_per_mol": {"ωB97M-V": 25.3, "PBE0-D3(BJ)": 14.6, "r²SCAN-D4": 2.5, "LC-ωPBE-D3(BJ)": 18.4, "ωB97M-V in C-PCM": 28.1}, "energy_without_thermal_terms_by_ωB97M-V_kJ_per_mol": -32.4, "note": "By ωB97M-V, with the thermal terms, it lies under a neighbouring minimum, and so is no barrier from that side.", "centre": "Si2", "centre's_charge": 1.76, "centre's_neighbours": [{"atoms": "Si2–N5", "group": "NH₂(Si), which leaves", "length_ang": 1.881, "bond_order": 0.53, "charge": -1.06, "hydrogen_bonds_accepted": 0}, {"atoms": "Si2–N1", "group": "NH₂", "length_ang": 1.709, "bond_order": 0.85, "charge": -1.04, "hydrogen_bonds_accepted": 0, "angle_from_the_leaving_atom": 95}, {"atoms": "Si2–N3", "group": "NH₃", "length_ang": 2.002, "bond_order": 0.41, "charge": -0.76, "hydrogen_bonds_accepted": 0, "angle_from_the_leaving_atom": 171}, {"atoms": "Si2–O4", "group": "OH", "length_ang": 1.664, "bond_order": 0.69, "charge": -0.94, "hydrogen_bonds_accepted": 0, "angle_from_the_leaving_atom": 94}, {"atoms": "Si2–O7", "group": "O(O)", "length_ang": 1.727, "bond_order": 0.64, "charge": -0.59, "hydrogen_bonds_accepted": 0, "angle_from_the_leaving_atom": 90}], "other_changing_bonds": [{"atoms": "N5–H17", "length_ang": 1.271, "bond_order": 0.44}, {"atoms": "O8–H17", "length_ang": 1.227, "bond_order": 0.41}]}, {"point": "intermediate 2", "what": "an adduct", "molecules": "Si₂H₁₁N₃O₃ + 3 H₂O", "free_energy_at_25_C_kJ_per_mol": {"ωB97M-V": 26.5, "PBE0-D3(BJ)": 20.3, "r²SCAN-D4": 9.2, "LC-ωPBE-D3(BJ)": 22.0, "ωB97M-V in C-PCM": 30.5}, "energy_without_thermal_terms_by_ωB97M-V_kJ_per_mol": -39.9, "centre": "Si2", "centre's_charge": 1.76, "centre's_neighbours": [{"atoms": "Si2–N5", "group": "NH₂(Si), which leaves", "length_ang": 1.946, "bond_order": 0.46, "charge": -0.96, "hydrogen_bonds_accepted": 0}, {"atoms": "Si2–N1", "group": "NH₂", "length_ang": 1.708, "bond_order": 0.85, "charge": -1.04, "hydrogen_bonds_accepted": 0, "angle_from_the_leaving_atom": 92}, {"atoms": "Si2–N3", "group": "NH₃", "length_ang": 1.976, "bond_order": 0.43, "charge": -0.76, "hydrogen_bonds_accepted": 0, "angle_from_the_leaving_atom": 175}, {"atoms": "Si2–O4", "group": "OH", "length_ang": 1.663, "bond_order": 0.69, "charge": -0.93, "hydrogen_bonds_accepted": 0, "angle_from_the_leaving_atom": 91}, {"atoms": "Si2–O7", "group": "O(O)", "length_ang": 1.698, "bond_order": 0.68, "charge": -0.61, "hydrogen_bonds_accepted": 0, "angle_from_the_leaving_atom": 91}], "imaginary_modes_counted_as_real_per_cm": ["7i"]}, {"point": "saddle 3", "what": "Between the two ends of its descents, H16 moves from O4 to O9.", "unstable_mode_per_cm": "557i", "that_mode_mostly_changes": ["O9–H16", "O4–H16"], "free_energy_at_25_C_kJ_per_mol": {"ωB97M-V": 43.0, "PBE0-D3(BJ)": 33.8, "r²SCAN-D4": 21.5, "LC-ωPBE-D3(BJ)": 36.9, "ωB97M-V in C-PCM": 43.2}, "energy_without_thermal_terms_by_ωB97M-V_kJ_per_mol": -20.3, "centre": "Si2", "centre's_charge": 1.76, "centre's_neighbours": [{"atoms": "Si2–N5", "group": "NH₂(Si), which leaves", "length_ang": 1.997, "bond_order": 0.42, "charge": -0.94, "hydrogen_bonds_accepted": 0}, {"atoms": "Si2–N1", "group": "NH₂", "length_ang": 1.704, "bond_order": 0.87, "charge": -1.02, "hydrogen_bonds_accepted": 0, "angle_from_the_leaving_atom": 90}, {"atoms": "Si2–N3", "group": "NH₃", "length_ang": 1.959, "bond_order": 0.45, "charge": -0.76, "hydrogen_bonds_accepted": 0, "angle_from_the_leaving_atom": 174}, {"atoms": "Si2–O4", "group": "OH", "length_ang": 1.638, "bond_order": 0.74, "charge": -0.97, "hydrogen_bonds_accepted": 1, "angle_from_the_leaving_atom": 91}, {"atoms": "Si2–O7", "group": "O(O)", "length_ang": 1.726, "bond_order": 0.63, "charge": -0.58, "hydrogen_bonds_accepted": 0, "angle_from_the_leaving_atom": 90}], "other_changing_bonds": [{"atoms": "O4–H16", "length_ang": 1.14, "bond_order": 0.49}, {"atoms": "O9–H16", "length_ang": 1.302, "bond_order": 0.36}]}, {"point": "intermediate 3", "what": "an adduct", "molecules": "Si₂H₁₁N₃O₃ + 3 H₂O", "free_energy_at_25_C_kJ_per_mol": {"ωB97M-V": 27.6, "PBE0-D3(BJ)": 21.3, "r²SCAN-D4": 11.9, "LC-ωPBE-D3(BJ)": 23.0, "ωB97M-V in C-PCM": 32.5}, "energy_without_thermal_terms_by_ωB97M-V_kJ_per_mol": -40.2, "centre": "Si2", "centre's_charge": 1.74, "centre's_neighbours": [{"atoms": "Si2–N5", "group": "NH₂(Si), which leaves", "length_ang": 1.987, "bond_order": 0.42, "charge": -0.94, "hydrogen_bonds_accepted": 0}, {"atoms": "Si2–N1", "group": "NH₂", "length_ang": 1.719, "bond_order": 0.82, "charge": -1.04, "hydrogen_bonds_accepted": 0, "angle_from_the_leaving_atom": 90}, {"atoms": "Si2–N3", "group": "NH₃", "length_ang": 1.995, "bond_order": 0.41, "charge": -0.75, "hydrogen_bonds_accepted": 0, "angle_from_the_leaving_atom": 173}, {"atoms": "Si2–O4", "group": "O", "length_ang": 1.604, "bond_order": 0.87, "charge": -1.07, "hydrogen_bonds_accepted": 2, "angle_from_the_leaving_atom": 92}, {"atoms": "Si2–O7", "group": "O(O)", "length_ang": 1.735, "bond_order": 0.61, "charge": -0.57, "hydrogen_bonds_accepted": 0, "angle_from_the_leaving_atom": 92}]}, {"point": "saddle 4", "what": "Between the two ends of its descents, Si2–N5 breaks.", "unstable_mode_per_cm": "162i", "that_mode_mostly_changes": ["Si2–N5"], "free_energy_at_25_C_kJ_per_mol": {"ωB97M-V": 38.1, "PBE0-D3(BJ)": 35.8, "r²SCAN-D4": 24.1, "LC-ωPBE-D3(BJ)": 39.3, "ωB97M-V in C-PCM": 40.0}, "energy_without_thermal_terms_by_ωB97M-V_kJ_per_mol": -29.2, "centre": "Si2", "centre's_charge": 1.77, "centre's_neighbours": [{"atoms": "Si2–N5", "group": "NH₂(Si), which leaves", "length_ang": 2.462, "bond_order": 0.19, "charge": -0.98, "hydrogen_bonds_accepted": 0}, {"atoms": "Si2–N1", "group": "NH₂", "length_ang": 1.698, "bond_order": 0.85, "charge": -1.04, "hydrogen_bonds_accepted": 0, "angle_from_the_leaving_atom": 83}, {"atoms": "Si2–N3", "group": "NH₃", "length_ang": 1.897, "bond_order": 0.49, "charge": -0.78, "hydrogen_bonds_accepted": 0, "angle_from_the_leaving_atom": 174}, {"atoms": "Si2–O4", "group": "O", "length_ang": 1.585, "bond_order": 0.95, "charge": -1.06, "hydrogen_bonds_accepted": 2, "angle_from_the_leaving_atom": 85}, {"atoms": "Si2–O7", "group": "O(O)", "length_ang": 1.713, "bond_order": 0.62, "charge": -0.57, "hydrogen_bonds_accepted": 0, "angle_from_the_leaving_atom": 81}]}, {"point": "the products' complex", "molecules": "SiH₈N₂O₄ + SiH₅N + 2 H₂O", "free_energy_at_25_C_kJ_per_mol": {"ωB97M-V": -34.2, "PBE0-D3(BJ)": -34.0, "r²SCAN-D4": -47.2, "LC-ωPBE-D3(BJ)": -31.8, "ωB97M-V in C-PCM": -32.8}, "energy_without_thermal_terms_by_ωB97M-V_kJ_per_mol": -105.1, "centre": "Si2", "centre's_charge": 1.81, "centre's_neighbours": [{"atoms": "Si2–N5", "group": "NH₂(Si), which leaves", "length_ang": 4.706, "bond_order": 0, "charge": -1.01, "hydrogen_bonds_accepted": 1}, {"atoms": "Si2–N1", "group": "NH₂", "length_ang": 1.748, "bond_order": 0.73, "charge": -1.02, "hydrogen_bonds_accepted": 1}, {"atoms": "Si2–N3", "group": "NH₃", "length_ang": 1.992, "bond_order": 0.4, "charge": -0.77, "hydrogen_bonds_accepted": 0}, {"atoms": "Si2–O4", "group": "OH", "length_ang": 1.68, "bond_order": 0.7, "charge": -0.92, "hydrogen_bonds_accepted": 0}, {"atoms": "Si2–O8", "group": "O(O)", "length_ang": 1.784, "bond_order": 0.55, "charge": -0.59, "hydrogen_bonds_accepted": 0}, {"atoms": "Si2–O11", "group": "OH", "length_ang": 1.667, "bond_order": 0.72, "charge": -0.94, "hydrogen_bonds_accepted": 0}]}], "barrier": {"at_25_C_kJ_per_mol": {"ωB97M-V": 63.5, "PBE0-D3(BJ)": 59.3, "r²SCAN-D4": 52.8, "LC-ωPBE-D3(BJ)": 63.1, "ωB97M-V in C-PCM": 62.9}, "range_over_the_methods_kJ_per_mol": 10.7, "that_range_as_percent_of_ωB97M-V's_barrier": 17, "by_ωB97M-V_it_runs": "from the separate reactants to saddle 1", "its_parts_by_ωB97M-V_kJ_per_mol": {"energy_in_a_vacuum": -38.7, "the_continuum": 43.4, "zero_point_energy": 7.7, "thermal_enthalpy": -0.9, "minus_T_times_entropy": 52.0}, "the_same_rise_by_the_structures'_B3LYP-D4_kJ_per_mol": 59.9}, "rates": [{"celsius": 25, "barrier_by_ωB97M-V_kJ_per_mol": 63.5, "log10_of_the_rate_per_second_with_1_mol_per_L_of_etchant": {"ωB97M-V": 1.7, "PBE0-D3(BJ)": 2.4, "r²SCAN-D4": 3.5, "LC-ωPBE-D3(BJ)": 1.7, "ωB97M-V in C-PCM": 1.8}, "log10_of_the_dilute_rate_constant_from_the_separate_reactants_by_ωB97M-V_L_per_mol_s": 1.7}, {"celsius": 80, "barrier_by_ωB97M-V_kJ_per_mol": 74.0, "log10_of_the_rate_per_second_with_1_mol_per_L_of_etchant": {"ωB97M-V": 1.9, "PBE0-D3(BJ)": 2.5, "r²SCAN-D4": 3.5, "LC-ωPBE-D3(BJ)": 2.0, "ωB97M-V in C-PCM": 2.0}}], "another_path": {"mechanism": "associative: the centre takes a new group, and the bond breaks afterwards", "points": ["the reactants' complex", {"point": "saddle 5", "what": "Between the two ends of its descents, Si2–O8 forms and H16 moves from O7 to O4.", "unstable_mode_per_cm": "98i", "that_mode_mostly_changes": ["Si2–O8", "O7–H16"], "free_energy_at_25_C_kJ_per_mol": {"ωB97M-V": 63.9, "PBE0-D3(BJ)": 58.0, "r²SCAN-D4": 46.2, "LC-ωPBE-D3(BJ)": 64.0, "ωB97M-V in C-PCM": 72.0}, "energy_without_thermal_terms_by_ωB97M-V_kJ_per_mol": -5.1, "centre": "Si2", "centre's_charge": 1.79, "centre's_neighbours": [{"atoms": "Si2–N5", "group": "NH(Si), which leaves", "length_ang": 1.71, "bond_order": 0.78, "charge": -1.2, "hydrogen_bonds_accepted": 0}, {"atoms": "Si2–N1", "group": "NH₂", "length_ang": 1.727, "bond_order": 0.77, "charge": -1.02, "hydrogen_bonds_accepted": 1, "angle_from_the_leaving_atom": 120}, {"atoms": "Si2–N3", "group": "NH₃", "length_ang": 1.88, "bond_order": 0.52, "charge": -0.77, "hydrogen_bonds_accepted": 0, "angle_from_the_leaving_atom": 100}, {"atoms": "Si2–O4", "group": "OH", "length_ang": 1.614, "bond_order": 0.85, "charge": -0.97, "hydrogen_bonds_accepted": 0, "angle_from_the_leaving_atom": 117}, {"atoms": "Si2–O8", "group": "OH(O)", "length_ang": 2.518, "bond_order": 0.14, "charge": -0.43, "hydrogen_bonds_accepted": 0, "angle_from_the_leaving_atom": 83}], "other_changing_bonds": [{"atoms": "O4–H16", "length_ang": 1.066, "bond_order": 0.59}, {"atoms": "O7–H16", "length_ang": 1.418, "bond_order": 0.26}]}, {"point": "intermediate 4", "what": "an adduct", "molecules": "Si₂H₁₁N₃O₃ + 3 H₂O", "free_energy_at_25_C_kJ_per_mol": {"ωB97M-V": 57.1, "PBE0-D3(BJ)": 53.9, "r²SCAN-D4": 43.9, "LC-ωPBE-D3(BJ)": 57.3, "ωB97M-V in C-PCM": 67.2}, "energy_without_thermal_terms_by_ωB97M-V_kJ_per_mol": -22.7, "centre": "Si2", "centre's_charge": 1.76, "centre's_neighbours": [{"atoms": "Si2–N5", "group": "NH(Si), which leaves", "length_ang": 1.724, "bond_order": 0.77, "charge": -1.19, "hydrogen_bonds_accepted": 0}, {"atoms": "Si2–N1", "group": "NH₂", "length_ang": 1.735, "bond_order": 0.77, "charge": -1.02, "hydrogen_bonds_accepted": 1, "angle_from_the_leaving_atom": 122}, {"atoms": "Si2–N3", "group": "NH₃", "length_ang": 1.936, "bond_order": 0.47, "charge": -0.77, "hydrogen_bonds_accepted": 0, "angle_from_the_leaving_atom": 94}, {"atoms": "Si2–O4", "group": "OH", "length_ang": 1.651, "bond_order": 0.75, "charge": -0.95, "hydrogen_bonds_accepted": 0, "angle_from_the_leaving_atom": 120}, {"atoms": "Si2–O8", "group": "OH(O)", "length_ang": 1.997, "bond_order": 0.35, "charge": -0.39, "hydrogen_bonds_accepted": 0, "angle_from_the_leaving_atom": 86}]}, {"point": "saddle 6", "what": "Between the two ends of its descents, H22 moves from O8 to O10, H24 moves from O9 to O7 and H25 moves from O10 to O9.", "unstable_mode_per_cm": "607i", "that_mode_mostly_changes": ["O7–H24", "O9–H24", "O9–H25"], "free_energy_at_25_C_kJ_per_mol": {"ωB97M-V": 70.5, "PBE0-D3(BJ)": 56.3, "r²SCAN-D4": 38.4, "LC-ωPBE-D3(BJ)": 64.0, "ωB97M-V in C-PCM": 80.6}, "energy_without_thermal_terms_by_ωB97M-V_kJ_per_mol": 0.6, "centre": "Si2", "centre's_charge": 1.76, "centre's_neighbours": [{"atoms": "Si2–N5", "group": "NH(Si), which leaves", "length_ang": 1.737, "bond_order": 0.75, "charge": -1.18, "hydrogen_bonds_accepted": 0}, {"atoms": "Si2–N1", "group": "NH₂", "length_ang": 1.756, "bond_order": 0.73, "charge": -1.0, "hydrogen_bonds_accepted": 1, "angle_from_the_leaving_atom": 120}, {"atoms": "Si2–N3", "group": "NH₃", "length_ang": 2.007, "bond_order": 0.41, "charge": -0.77, "hydrogen_bonds_accepted": 0, "angle_from_the_leaving_atom": 89}, {"atoms": "Si2–O4", "group": "OH", "length_ang": 1.677, "bond_order": 0.71, "charge": -0.94, "hydrogen_bonds_accepted": 0, "angle_from_the_leaving_atom": 122}, {"atoms": "Si2–O8", "group": "O(O)", "length_ang": 1.793, "bond_order": 0.51, "charge": -0.54, "hydrogen_bonds_accepted": 2, "angle_from_the_leaving_atom": 88}], "other_changing_bonds": [{"atoms": "O7–H24", "length_ang": 1.325, "bond_order": 0.34}, {"atoms": "O8–H22", "length_ang": 1.527, "bond_order": 0.19}, {"atoms": "O9–H24", "length_ang": 1.129, "bond_order": 0.52}, {"atoms": "O9–H25", "length_ang": 1.396, "bond_order": 0.28}, {"atoms": "O10–H22", "length_ang": 1.036, "bond_order": 0.64}, {"atoms": "O10–H25", "length_ang": 1.089, "bond_order": 0.56}]}, "intermediate 1", "saddle 2", "intermediate 2", "saddle 3", "intermediate 3", "saddle 4", "the products' complex"], "barrier_at_25_C_kJ_per_mol": {"ωB97M-V": 70.5, "PBE0-D3(BJ)": 58.0, "r²SCAN-D4": 46.2, "LC-ωPBE-D3(BJ)": 64.0, "ωB97M-V in C-PCM": 80.6}}, "net_reaction": {"about": "That bond's reaction with the neutral reagent, between separate molecules in the continuum with no explicit water, each at 1 mol/L but for water, which is pure. Against eight measured equilibria, ωB97M-V's net reactions are 28 kJ/mol (109%) too favourable for the four in which HF replaces a borate's OH, and 6 (47%) off on average for the rest.", "smiles": "N[Si](N)(O)N[SiH3] + OO >> N[SiH3] + N[Si](N)(O)OO", "free_energy_at_25_C_kJ_per_mol": {"ωB97M-V": -21.6, "PBE0-D3(BJ)": -17.9, "r²SCAN-D4": -26.3, "LC-ωPBE-D3(BJ)": -16.4, "CCSD(T)": -20.5, "ωB97M-V in C-PCM": -24.4}, "energy_without_thermal_terms_by_ωB97M-V_kJ_per_mol": -16.7}, "other_saddles_or_held_points": {"about": "These are the structures' own B3LYP-D4 energies, with no thermal terms, above the reactants' complex. None is on the paths above.", "list": [{"between": ["an adduct", "an adduct"], "is_a_saddle": true, "energy_kJ_per_mol": 2.9, "changing_bonds_ang": ["N–H 1.22", "O–H 1.29"]}, {"between": ["the products' complex", "an adduct"], "is_a_saddle": true, "energy_kJ_per_mol": 13.0, "changing_bonds_ang": ["Si–N 2.59"]}, {"between": ["intermediate 1", "an adduct"], "is_a_saddle": true, "energy_kJ_per_mol": 25.9, "changing_bonds_ang": ["N–H 1.27", "O–H 1.25"]}, {"between": ["intermediate 1", "an adduct"], "is_a_saddle": true, "energy_kJ_per_mol": 31.7, "changing_bonds_ang": ["N–H 1.09", "O–H 1.02", "O–H 1.55", "O–H 1.18", "O–H 1.59", "O–H 1.25"]}, {"between": ["an adduct", "an adduct"], "is_a_saddle": true, "energy_kJ_per_mol": 47.3, "changing_bonds_ang": ["Si–O 2.45"]}, {"between": ["the products' complex", "intermediate 2"], "is_a_saddle": true, "energy_kJ_per_mol": 50.7, "changing_bonds_ang": ["Si–N 3.24"]}, {"between": ["the reactants' complex", "an adduct"], "is_a_saddle": true, "energy_kJ_per_mol": 61.5, "changing_bonds_ang": ["N–H 1.08", "Si–O 2.83", "O–H 1.63"]}]}, "starts_in_the_search": 9884, "series": ["Si–NHSiH₃, with NH₂ or OH on the centre, in which what changes is the number of OH groups on the centre", "Si(NH₂)₂(OH)–NHSiH₃ with each etchant"], "structures_ang": {"the separate cluster": ["N -0.468 0.579 2.081", "Si -0.015 0.574 0.437", "N 1.290 1.677 0.331", "O -1.118 1.071 -0.710", "N 0.180 -1.072 -0.034", "Si -0.251 -1.839 -1.521", "H -0.494 1.441 2.620", "H -1.112 -0.114 2.453", "H 1.650 1.953 -0.581", "H 2.042 1.643 1.017", "H -1.260 2.024 -0.802", "H 0.674 -1.667 0.631", "H -1.722 -1.955 -1.709", "H 0.326 -3.207 -1.509", "H 0.279 -1.109 -2.703"], "the reactants' complex": ["N 0.705 -0.090 1.062", "Si 0.266 1.283 0.113", "N -0.730 0.584 -1.135", "O -0.638 2.461 0.815", "N 1.731 2.043 -0.349", "Si 3.280 1.352 -0.701", "O -2.139 -1.530 0.985", "O -2.828 -0.679 0.042", "O 1.520 -2.289 -0.521", "O -1.008 -3.304 -0.671", "O -3.184 1.700 1.450", "H 1.359 0.061 1.830", "H -0.079 -0.661 1.389", "H -1.153 1.253 -1.782", "H -0.285 -0.150 -1.691", "H -1.568 2.230 1.070", "H 1.670 3.052 -0.496", "H 3.150 0.185 -1.612", "H 3.981 0.874 0.521", "H 4.113 2.394 -1.348", "H -1.770 -2.253 0.400", "H -2.062 -0.208 -0.437", "H 1.884 -1.951 -1.353", "H 1.324 -1.476 0.019", "H -0.064 -3.001 -0.665", "H -0.985 -4.225 -0.370", "H -3.293 1.538 2.400", "H -3.198 0.806 1.034"], "saddle 1": ["N 0.995 -0.922 0.483", "Si 0.027 -0.586 -0.860", "N -1.367 0.561 -0.442", "O 0.563 -0.258 -2.375", "N -0.832 -2.061 -1.151", "Si -1.233 -2.801 -2.657", "O 1.037 1.616 -0.511", "O 1.928 1.888 -1.636", "O 0.423 1.131 3.468", "O -1.941 0.372 2.326", "O 2.215 2.152 1.704", "H 1.540 -0.235 0.990", "H 1.016 -1.852 0.893", "H -2.200 0.392 -1.015", "H -1.064 1.534 -0.575", "H 1.133 0.546 -2.420", "H -1.167 -2.559 -0.327", "H -2.100 -3.972 -2.370", "H -0.042 -3.279 -3.410", "H -1.970 -1.877 -3.560", "H 1.802 1.947 0.788", "H 1.595 2.733 -1.983", "H -1.087 0.640 2.752", "H 0.309 1.801 4.159", "H -2.078 -0.547 2.598", "H -1.647 0.461 0.563", "H 3.051 1.662 1.728", "H 1.092 1.514 2.839"], "intermediate 1": ["N -0.574 -1.241 -0.790", "Si -0.460 -0.469 0.778", "N -1.742 -1.813 1.503", "O -1.633 0.663 1.148", "N 0.726 -0.937 1.952", "Si 2.195 -0.088 2.284", "O 0.257 2.131 0.071", "O 0.731 0.768 0.157", "O -0.124 2.143 -2.592", "O 2.175 0.535 -2.144", "O -2.188 0.299 -2.463", "H -0.876 -2.214 -0.836", "H 0.233 -1.126 -1.401", "H -1.985 -1.603 2.476", "H -1.389 -2.776 1.488", "H -1.331 1.554 0.888", "H 0.573 -1.775 2.511", "H 1.997 1.337 2.653", "H 3.211 -0.147 1.201", "H 2.798 -0.765 3.468", "H -2.623 -1.814 0.980", "H 1.772 0.579 -1.241", "H 0.077 2.228 -0.909", "H -0.881 1.509 -2.634", "H 0.678 1.588 -2.701", "H 2.996 1.044 -2.080", "H -1.694 -0.285 -1.817", "H -2.919 0.677 -1.950"], "saddle 2": ["N 2.610 0.175 -0.390", "Si 0.904 0.275 -0.419", "N 0.992 0.517 -2.405", "O 0.158 1.752 -0.245", "N 0.690 -0.208 1.387", "Si 0.126 0.969 2.564", "O -0.158 -0.999 -0.898", "O -0.812 -1.691 0.208", "O -3.153 -0.376 0.069", "O -2.314 1.788 -1.373", "O 0.705 -3.958 0.268", "H 3.216 0.330 -1.190", "H 3.137 0.062 0.471", "H 1.414 -0.276 -2.898", "H 0.061 0.652 -2.810", "H -0.726 1.856 -0.678", "H -0.188 -1.067 1.061", "H -1.288 1.306 2.292", "H 0.952 2.200 2.587", "H 0.215 0.333 3.904", "H 1.539 1.347 -2.651", "H 1.465 -0.770 1.752", "H -3.387 -0.108 0.970", "H -2.691 1.035 -0.848", "H -2.316 -0.908 0.169", "H -2.869 2.552 -1.158", "H 0.134 -3.148 0.248", "H 1.583 -3.639 0.011"], "intermediate 2": ["N 2.531 0.281 -0.434", "Si 0.824 0.272 -0.412", "N 0.793 0.732 -2.333", "O -0.023 1.645 -0.008", "N 0.777 -0.333 1.437", "Si 0.417 0.854 2.726", "O -0.136 -1.038 -0.910", "O -0.923 -1.735 0.110", "O -3.141 -0.420 -0.271", "O -2.152 1.660 -1.702", "O 0.530 -3.919 0.484", "H 3.089 0.539 -1.243", "H 3.110 0.098 0.380", "H 1.144 -0.019 -2.937", "H -0.167 0.933 -2.633", "H -0.800 1.841 -0.585", "H -0.019 -1.026 1.316", "H -1.020 1.182 2.678", "H 1.276 2.043 2.567", "H 0.733 0.191 4.015", "H 1.348 1.568 -2.543", "H 1.597 -0.904 1.672", "H -3.454 -0.113 0.593", "H -2.606 0.928 -1.204", "H -2.302 -0.958 -0.074", "H -2.800 2.377 -1.766", "H -0.027 -3.095 0.340", "H 1.402 -3.583 0.737"], "saddle 3": ["N 2.456 -0.432 -0.165", "Si 0.753 -0.489 -0.190", "N 0.756 0.146 -2.044", "O -0.237 0.707 0.329", "N 0.761 -1.324 1.625", "Si 0.594 -0.161 2.986", "O -0.139 -1.828 -0.816", "O -1.208 -2.305 0.044", "O -2.491 -0.079 -0.124", "O -2.107 0.623 -2.657", "O 0.111 3.227 -0.560", "H 3.015 -0.071 -0.933", "H 3.034 -0.711 0.621", "H 1.184 -0.505 -2.709", "H -0.219 0.306 -2.358", "H -1.332 0.430 0.182", "H -0.063 -1.946 1.595", "H 1.056 -0.862 4.209", "H -0.829 0.194 3.124", "H 1.457 1.007 2.734", "H 1.249 1.039 -2.145", "H 1.564 -1.951 1.752", "H -3.181 0.178 0.504", "H -2.381 0.369 -1.729", "H -1.864 -1.516 0.008", "H -2.488 -0.060 -3.228", "H -0.007 2.305 -0.208", "H 0.556 3.708 0.153"], "intermediate 3": ["N -1.422 1.968 0.906", "Si -0.408 0.615 0.599", "N 1.178 1.759 0.997", "O 0.143 0.160 -0.837", "N -2.002 -0.560 0.434", "Si -2.432 -0.866 -1.283", "O 0.174 -0.271 1.972", "O -0.188 -1.669 2.063", "O 2.413 -1.047 -1.003", "O 2.060 -2.697 1.087", "O 0.524 1.998 -2.672", "H -2.432 1.953 0.810", "H -1.074 2.915 1.024", "H 1.240 2.540 0.337", "H 1.201 2.160 1.940", "H 1.527 -0.541 -0.942", "H -1.702 -1.436 0.892", "H -1.535 -1.887 -1.850", "H -3.814 -1.413 -1.261", "H -2.448 0.401 -2.036", "H 2.037 1.215 0.884", "H -2.806 -0.236 0.983", "H 3.100 -0.386 -0.836", "H 2.249 -2.121 0.294", "H 0.637 -2.113 1.701", "H 1.966 -3.595 0.735", "H 0.382 1.295 -1.963", "H 1.431 1.859 -2.978"], "saddle 4": ["N 1.509 1.257 -0.810", "Si -0.032 0.835 -0.234", "N -0.884 0.999 -1.922", "O -0.550 -0.596 0.205", "N 1.122 0.867 1.941", "Si 1.668 -0.754 2.343", "O -0.850 2.152 0.492", "O -2.295 1.976 0.427", "O 0.006 -1.263 -3.515", "O 0.068 -2.699 -1.197", "O -2.378 -0.203 2.030", "H 2.347 1.323 -0.246", "H 1.679 1.481 -1.787", "H -0.716 1.897 -2.388", "H -1.899 0.911 -1.813", "H 0.063 -1.862 -2.725", "H 1.849 1.586 1.975", "H 0.514 -1.552 2.808", "H 2.307 -1.373 1.160", "H 2.681 -0.720 3.434", "H -0.580 0.245 -2.572", "H 0.360 1.194 2.539", "H 0.920 -1.164 -3.821", "H -0.190 -1.907 -0.619", "H -2.454 1.284 1.128", "H -0.669 -3.323 -1.124", "H -1.642 -0.480 1.397", "H -1.953 -0.113 2.896"], "the products' complex": ["N -0.325 2.072 1.014", "Si -1.324 0.700 1.433", "N -2.909 1.721 0.791", "O -2.170 0.568 2.878", "N 2.152 -0.949 -1.277", "Si 2.695 -1.620 -2.789", "O -0.091 -1.438 2.528", "O 0.158 -0.101 2.019", "O 0.206 -2.402 0.017", "O 0.511 1.584 -1.636", "O -1.715 -0.410 0.252", "H -0.741 3.002 1.008", "H 0.587 2.125 1.467", "H -3.106 2.558 1.348", "H -3.750 1.139 0.830", "H -1.695 0.067 3.557", "H 2.875 -0.834 -0.563", "H 3.691 -0.785 -3.515", "H 3.311 -2.942 -2.516", "H 1.505 -1.784 -3.659", "H -2.809 2.023 -0.183", "H 0.948 -1.950 -0.490", "H 1.637 -0.059 -1.360", "H 0.080 -3.275 -0.384", "H 0.211 1.797 -0.710", "H 0.070 -1.986 1.719", "H 1.079 2.326 -1.890", "H -1.078 -1.144 0.113"], "saddle 5": ["N -0.433 -1.201 -0.727", "Si -0.432 -0.636 0.905", "N -1.806 -1.755 1.533", "O -1.142 0.790 1.167", "N 0.825 -1.086 1.974", "Si 2.180 -0.194 2.588", "O 0.499 2.277 0.122", "O 1.273 1.033 0.100", "O -0.553 2.326 -2.345", "O 1.631 0.720 -2.597", "O -2.431 0.235 -2.119", "H -0.611 -2.198 -0.860", "H 0.363 -0.939 -1.310", "H -2.041 -1.539 2.510", "H -1.577 -2.757 1.504", "H -0.563 1.587 0.759", "H 0.819 -2.069 2.255", "H 1.801 1.202 2.902", "H 3.367 -0.186 1.695", "H 2.592 -0.872 3.846", "H -2.672 -1.637 0.992", "H 1.520 0.921 -0.854", "H -0.216 2.371 -1.403", "H -1.272 1.655 -2.317", "H 0.858 1.329 -2.719", "H 2.387 1.177 -2.995", "H -1.770 -0.337 -1.645", "H -2.596 -0.215 -2.961"], "intermediate 4": ["N 0.837 0.096 1.372", "Si -0.566 -0.688 0.719", "N -1.207 -1.184 2.477", "O -1.921 0.223 0.479", "N -0.515 -2.312 0.140", "Si -0.124 -2.898 -1.441", "O -0.944 0.715 -1.817", "O 0.010 -0.146 -1.115", "O 0.167 3.051 -1.378", "O 2.177 1.221 -1.641", "O 0.296 2.935 1.434", "H 1.151 -0.192 2.299", "H 1.656 0.207 0.779", "H -2.129 -1.632 2.425", "H -1.323 -0.363 3.081", "H -1.863 0.613 -0.441", "H -0.720 -3.049 0.814", "H 1.269 -2.603 -1.863", "H -1.041 -2.410 -2.502", "H -0.264 -4.378 -1.371", "H -0.593 -1.834 2.981", "H 0.910 0.294 -1.265", "H -0.353 2.208 -1.592", "H -0.130 3.728 -2.002", "H 1.687 2.075 -1.575", "H 2.860 1.258 -0.953", "H 0.456 1.961 1.484", "H 0.216 3.101 0.471"], "saddle 6": ["N 0.067 0.911 1.301", "Si -0.814 -0.468 0.664", "N -0.957 -1.201 2.527", "O -2.490 -0.400 0.679", "N 0.033 -1.907 0.186", "Si 0.235 -2.522 -1.416", "O -1.713 1.095 -1.376", "O -0.700 0.086 -1.038", "O -0.293 3.073 -1.620", "O 1.378 1.294 -1.844", "O 2.679 0.981 0.413", "H -0.017 1.130 2.293", "H -0.078 1.773 0.775", "H -1.474 -0.567 3.144", "H -0.053 -1.378 2.976", "H -2.752 0.157 -0.084", "H 0.403 -2.517 0.913", "H 0.809 -3.889 -1.271", "H 1.177 -1.745 -2.263", "H -1.042 -2.649 -2.165", "H -1.468 -2.090 2.536", "H 0.614 0.646 -1.579", "H -0.236 3.557 -0.783", "H -1.012 2.216 -1.467", "H 0.796 2.210 -1.750", "H 2.009 1.234 -1.056", "H 3.113 0.115 0.449", "H 1.787 0.854 0.860"]}, "run_times": ["search by a learned potential (OrbMol-v2) plus a model of solvation (28 atoms): 712 s on 32 vCPUs (AMD EPYC).", "convergence of saddles, with the descents to their ends, by B3LYP-D4 in C-PCM water, in PySCF, 13 runs (28 atoms): 332 to 812 s each on 8 vCPUs (AMD EPYC, Intel Xeon).", "relaxation of the lowest candidates by B3LYP-D4 in C-PCM water, in PySCF, 8 runs (28 atoms): 38 to 548 s each on 8 vCPUs (AMD EPYC, Intel Xeon).", "vibrations by B3LYP-D4 in C-PCM water, in PySCF, 13 runs (15 to 28 atoms): 123 to 1,116 s each on 16 vCPUs (AMD EPYC, Intel Xeon).", "def2-TZVPD single points in PySCF, in four functionals in SMD water, and in ωB97M-V also in C-PCM and a vacuum, 20 runs (4 to 28 atoms): 22 to 1,161 s each on 4 vCPUs (AMD EPYC, Intel Xeon).", "search by a learned potential (OrbMol-v2) plus a model of solvation, 3 runs (12 to 15 atoms): 49 to 139 s each on 16 vCPUs (AMD EPYC).", "relaxation of the lowest candidates by B3LYP-D4 in C-PCM water, in PySCF, 5 runs (4 to 15 atoms): 19 to 186 s each on 4 vCPUs (AMD EPYC).", "vibrations by B3LYP-D4 in C-PCM water, in PySCF, 4 runs (4 to 13 atoms): 13 to 200 s each on 4 vCPUs (AMD EPYC, Intel Xeon).", "search by a learned potential (OrbMol-v2) plus a model of solvation, 2 runs (4 to 7 atoms): 22 to 60 s each on 4 vCPUs (AMD EPYC)."]}